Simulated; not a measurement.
{"material": "amorphous SiO₂/largely crystalline HfO₂ with an oxide layer of 75% Ca and 25% W", "family": "dipole layers between amorphous silica and largely crystalline hafnia", "design": {"dopant": "W", "codopant": "Ca", "share": 75}, "added_cations_1e14_per_cm2": {"Ca": 5.44, "W": 1.81}, "method": "Learned potentials made this structure. NEP89 quenched the two films, and PET-MAD relaxed them, and then, with every mass set to 25 u, melted the middle of the stack at 5000 K, held it at 3200 K for 4.5 ps, cooled it to 1400 K in 9 ps and then to 100 K, and relaxed it. r²SCAN at 500 eV (PAW, Γ point, dipole correction) then relaxed it for up to 12 steps, towards 0.12 eV/Å. Atoms tagged 0 stayed where the potentials put them, and those tagged 2 moved as one body. The undoped stacks' and crystalline oxides' values were calculated beforehand in the DFT code, with the same PAW files. A threshold shift is the vacuum step of a blank, which is the same stack with a layer of HfO₂, less this stack's.", "check_against_measurements": "This method missed its check: for six elements, differences between mean shifts were 0.32 V off, where 0.25 was allowed and predicting no change gives 0.44. That supports a large change's direction, and not its size. The other quantities are unchecked. No measured shift was compared for Ca. No measured shift was compared for W.", "limits": "There is no silicon channel, gate metal or fixed charge, and the layer was put at the interface by hand. The potentials have no explicit long-range electrostatics. PET-MAD's energies favour large dipoles more than r²SCAN's do, so it probably exaggerates differences between layers. The slab's free faces can set its gap. The melt's height is fixed by an assumed volume for each oxide, which the added thickness mostly repeats.", "note": "This is one small glass. Its step scatters from glass to glass by 0.6 to 1.2 V, depending on the layer, so only the mean of many is a prediction. A state's shares are as the DFT code divides it among the atoms, and another division would give other shares.", "zero_of_the_shifts": "The blank only adds HfO₂ to HfO₂, which should shift nothing, yet its vacuum step lies 0.26 ± 0.05 V from that of the stack with no layer, for an unknown cause. So the zero of these shifts is unsure by about that much, and those from the blank were mostly more negative than the measured ones.", "threshold_shift_of_all_cells_V": {"mean": -0.67, "standard_error": 0.084, "cells": 128, "mean_from_the_stack_with_no_layer": -0.406}, "r2SCAN": {"vacuum_step_hafnia_less_silica_eV": 0.683, "slab_gap_eV": 2.695, "highest_filled_state_shares": {"O": 0.89, "Si": 0.0, "Hf": 0.09, "Ca": 0.02, "W": 0.0}, "lowest_empty_state_shares": {"O": 0.38, "Si": 0.0, "Hf": 0.05, "Ca": 0.01, "W": 0.56}, "threshold_shift_V": -2.272, "largest_force_left_eV_per_angstrom": 0.077, "dopants": {"Ca": {"effective_coordination_number": 4.17, "oxygen_bond_angstrom": 2.28, "share_of_its_oxygens_on_Si": 0.45, "share_of_its_oxygens_on_Hf": 0.5}, "W": {"effective_coordination_number": 4.43, "oxygen_bond_angstrom": 1.817, "share_of_its_oxygens_on_Si": 0.11, "share_of_its_oxygens_on_Hf": 0.67}}, "Si_O_Si_bridges": 44, "oxygens_on_one_Si": 8, "O_O_bonds": 0}, "structure_from_the_learned_potentials": {"cell_angstrom": [10.5, 10.5, 29.0], "elements": "O Si O O Si O O O O O O O Si Si O O Si Si O O Si O O O O O O Si Si O Si Si O Si Si Si O Si O O O Si Si O O O O O Si Si O O Si Si O O O O O O Si O O O O Si O O O O Si O O O O Hf O O Hf O O O O O O O Hf O O O O O O Hf O O O O Hf O O O Hf Hf O O Hf Hf O O O O O O O O Hf O Hf O Hf Hf O Hf O Hf O Hf O Hf Hf O Hf O O Hf O Hf Hf O O Hf O Hf O O O O Ca O W Ca O Ca Ca Ca O O W O O Ca O O", "tags": "11101010001001110000010010011111101100010101111100010010000101001011001012222211221111222121212211221211112221111112122212222121211121212221121111111111111111111111", "positions_angstrom": [[4.216, 6.772, 12.442], [2.78, 7.455, 12.036], [1.689, 3.277, 9.61], [10.174, 3.996, 5.131], [4.19, 0.974, 10.199], [6.128, 1.006, 5.609], [3.61, 1.778, 8.9], [4.032, 7.667, 8.232], [0.287, 7.834, 7.447], [8.171, 8.088, 7.796], [8.097, 1.387, 9.333], [9.475, 1.37, 5.522], [5.433, 10.312, 6.503], [3.204, 3.348, 9.124], [10.022, 8.65, 9.743], [10.418, 1.555, 10.646], [9.619, 8.668, 8.197], [2.504, 10.096, 6.765], [2.319, 4.42, 5.509], [2.261, 8.677, 5.963], [0.765, 8.012, 5.902], [7.011, 6.867, 9.912], [1.303, 0.606, 6.392], [10.314, 9.224, 5.292], [9.003, 7.425, 11.711], [5.412, 8.695, 6.186], [7.575, 3.194, 5.433], [1.498, 4.782, 12.912], [5.44, 7.259, 13.395], [6.606, 7.604, 12.342], [7.57, 6.69, 11.456], [8.787, 1.195, 10.826], [9.85, 4.072, 9.773], [4.936, 7.294, 6.928], [3.978, 3.238, 11.936], [0.391, 3.12, 10.548], [6.409, 2.52, 7.735], [6.594, 1.3, 8.796], [6.242, 6.45, 7.375], [4.088, 3.898, 10.402], [8.523, 5.543, 8.355], [9.593, 8.901, 11.3], [10.264, 0.127, 6.176], [8.191, 2.285, 11.794], [0.59, 3.723, 12.018], [5.755, 6.134, 14.476], [7.722, 5.182, 11.892], [0.138, 9.188, 12.428], [9.132, 2.937, 5.839], [0.816, 5.0, 5.763], [6.099, 10.469, 7.986], [2.663, 7.837, 10.415], [6.217, 2.586, 6.11], [9.75, 4.507, 8.229], [1.691, 6.218, 12.137], [9.269, 3.171, 7.444], [0.504, 5.069, 7.361], [4.152, 6.164, 6.052], [0.719, 6.55, 5.199], [4.164, 9.874, 10.186], [3.755, 4.588, 6.282], [2.96, 3.991, 12.946], [2.544, 9.824, 8.357], [3.454, 4.271, 7.846], [8.536, 10.146, 11.209], [7.463, 6.754, 8.368], [3.497, 1.638, 11.545], [5.406, 3.297, 12.579], [3.888, 0.28, 6.362], [4.923, 3.544, 5.784], [3.346, 8.735, 9.281], [9.679, 10.195, 7.639], [1.516, 3.938, 19.469], [2.717, 2.432, 21.849], [10.492, 2.423, 22.044], [4.122, 7.673, 22.339], [2.75, 0.675, 23.8], [8.001, 0.675, 23.8], [7.291, 6.098, 16.148], [3.778, 5.839, 18.144], [10.485, 5.92, 22.048], [7.995, 4.174, 23.815], [9.208, 4.161, 20.142], [6.751, 4.018, 19.793], [9.244, 2.166, 17.89], [6.05, 7.866, 16.727], [9.368, 4.17, 22.339], [2.745, 4.172, 23.81], [0.311, 0.668, 23.859], [1.538, 0.988, 19.345], [2.709, 5.918, 21.852], [3.983, 4.198, 20.249], [7.959, 5.918, 21.854], [7.971, 5.809, 19.697], [7.968, 2.434, 21.854], [10.492, 9.418, 22.04], [6.739, 0.812, 19.98], [3.95, 0.64, 20.224], [1.459, 2.423, 23.431], [7.998, 7.671, 23.805], [0.922, 6.358, 18.712], [5.557, 7.678, 23.869], [5.297, 0.612, 18.587], [10.353, 0.248, 18.423], [6.086, 0.052, 16.662], [8.543, 5.467, 14.84], [4.121, 4.174, 22.339], [6.71, 2.426, 23.436], [5.238, 9.422, 22.047], [1.444, 3.227, 16.601], [9.271, 0.636, 20.19], [6.942, 2.775, 15.106], [8.464, 5.735, 17.752], [6.106, 6.328, 19.139], [0.74, 0.42, 16.535], [0.307, 7.671, 23.864], [4.807, 7.656, 18.388], [5.561, 0.674, 23.862], [9.373, 7.669, 22.336], [5.554, 4.174, 23.868], [7.862, 9.476, 19.735], [4.127, 0.676, 22.335], [2.746, 7.671, 23.806], [6.705, 5.923, 23.439], [5.242, 2.427, 22.046], [8.008, 2.421, 19.604], [5.235, 5.926, 22.053], [2.521, 9.578, 19.686], [2.716, 9.421, 21.851], [2.403, 5.789, 19.66], [5.239, 4.267, 18.526], [1.785, 1.672, 14.185], [1.458, 9.418, 23.431], [8.724, 7.671, 20.173], [7.968, 9.421, 21.852], [2.762, 2.498, 19.752], [0.304, 4.17, 23.865], [9.378, 0.67, 22.334], [6.708, 9.423, 23.433], [3.536, 7.711, 20.099], [6.644, 2.232, 17.944], [1.454, 5.918, 23.435], [4.151, 2.438, 18.267], [7.751, 1.594, 16.345], [5.748, 1.468, 10.173], [8.561, 9.94, 17.898], [6.024, 9.096, 19.173], [3.768, 9.528, 18.107], [9.936, 6.967, 13.972], [9.564, 2.267, 15.151], [6.73, 9.2, 15.483], [8.477, 3.637, 13.62], [0.738, 5.068, 14.251], [10.461, 4.53, 17.953], [1.8, 0.081, 12.596], [6.744, 3.64, 10.783], [0.765, 9.116, 19.01], [8.083, 7.986, 15.299], [0.777, 1.95, 15.611], [2.684, 8.701, 12.984], [5.892, 4.756, 16.722], [5.084, 3.967, 14.785], [5.482, 8.764, 14.204], [7.831, 0.013, 14.917]]}, "structure_after_r2SCAN": {"cell_angstrom": [10.5, 10.5, 29.0], "elements": "O Si O O Si O O O O O O O Si Si O O Si Si O O Si O O O O O O Si Si O Si Si O Si Si Si O Si O O O Si Si O O O O O Si Si O O Si Si O O O O O O Si O O O O Si O O O O Si O O O O Hf O O Hf O O O O O O O Hf O O O O O O Hf O O O O Hf O O O Hf Hf O O Hf Hf O O O O O O O O Hf O Hf O Hf Hf O Hf O Hf O Hf O Hf Hf O Hf O O Hf O Hf Hf O O Hf O Hf O O O O Ca O W Ca O Ca Ca Ca O O W O O Ca O O", "tags": "11101010001001110000010010011111101100010101111100010010000101001011001012222211221111222121212211221211112221111112122212222121211121212221121111111111111111111111", "positions_angstrom": [[4.211, 6.809, 12.386], [2.752, 7.444, 12.006], [1.656, 3.278, 9.591], [10.174, 3.996, 5.131], [4.175, 0.988, 10.21], [6.128, 1.006, 5.609], [3.59, 1.789, 8.909], [4.032, 7.667, 8.232], [0.287, 7.834, 7.447], [8.171, 8.088, 7.796], [8.085, 1.409, 9.348], [9.475, 1.37, 5.522], [5.433, 10.312, 6.503], [3.18, 3.356, 9.135], [10.001, 8.656, 9.747], [10.386, 1.561, 10.64], [9.619, 8.668, 8.197], [2.504, 10.096, 6.765], [2.319, 4.42, 5.509], [2.261, 8.677, 5.963], [0.765, 8.012, 5.902], [7.016, 6.892, 9.911], [1.303, 0.606, 6.392], [10.314, 9.224, 5.292], [8.978, 7.461, 11.738], [5.412, 8.695, 6.186], [7.575, 3.194, 5.433], [1.422, 4.823, 12.869], [5.391, 7.333, 13.383], [6.579, 7.668, 12.344], [7.543, 6.734, 11.475], [8.76, 1.214, 10.854], [9.833, 4.081, 9.77], [4.936, 7.294, 6.928], [3.908, 3.247, 11.963], [0.363, 3.119, 10.542], [6.409, 2.52, 7.735], [6.594, 1.3, 8.796], [6.242, 6.45, 7.375], [4.038, 3.906, 10.425], [8.523, 5.543, 8.355], [9.565, 8.929, 11.307], [10.264, 0.127, 6.176], [8.182, 2.313, 11.828], [0.55, 3.721, 12.005], [5.686, 6.2, 14.458], [7.664, 5.227, 11.925], [0.1, 9.279, 12.425], [9.132, 2.937, 5.839], [0.816, 5.0, 5.763], [6.099, 10.469, 7.986], [2.639, 7.872, 10.398], [6.217, 2.586, 6.11], [9.75, 4.507, 8.229], [1.701, 6.183, 12.015], [9.269, 3.171, 7.444], [0.504, 5.069, 7.361], [4.152, 6.164, 6.052], [0.719, 6.55, 5.199], [4.187, 9.886, 10.164], [3.755, 4.588, 6.282], [2.879, 4.004, 12.952], [2.544, 9.824, 8.357], [3.454, 4.271, 7.846], [8.49, 10.159, 11.193], [7.463, 6.754, 8.368], [3.46, 1.639, 11.554], [5.33, 3.296, 12.615], [3.888, 0.28, 6.362], [4.923, 3.544, 5.784], [3.354, 8.746, 9.282], [9.679, 10.195, 7.639], [1.28, 4.082, 19.55], [2.45, 2.582, 21.914], [10.224, 2.574, 22.108], [3.854, 7.823, 22.404], [2.482, 0.825, 23.865], [7.734, 0.825, 23.865], [7.118, 6.202, 16.234], [3.534, 5.988, 18.186], [10.218, 6.07, 22.113], [7.728, 4.324, 23.879], [8.945, 4.3, 20.196], [6.494, 4.151, 19.825], [9.025, 2.309, 17.942], [5.811, 7.956, 16.754], [9.101, 4.32, 22.404], [2.478, 4.322, 23.874], [0.043, 0.819, 23.923], [1.304, 1.139, 19.397], [2.441, 6.068, 21.917], [3.744, 4.348, 20.301], [7.691, 6.068, 21.918], [7.706, 5.952, 19.78], [7.701, 2.584, 21.918], [10.224, 9.568, 22.105], [6.479, 0.948, 20.055], [3.71, 0.788, 20.276], [1.192, 2.573, 23.496], [7.731, 7.821, 23.869], [0.693, 6.499, 18.747], [5.289, 7.828, 23.934], [5.062, 0.742, 18.641], [10.128, 0.389, 18.508], [5.836, 0.146, 16.68], [8.434, 5.554, 14.971], [3.854, 4.324, 22.403], [6.443, 2.576, 23.501], [4.97, 9.573, 22.112], [1.238, 3.344, 16.665], [9.022, 0.785, 20.246], [6.857, 2.894, 15.169], [8.244, 5.866, 17.842], [5.855, 6.472, 19.195], [0.593, 0.508, 16.645], [0.039, 7.822, 23.929], [4.56, 7.804, 18.438], [5.294, 0.824, 23.926], [9.106, 7.819, 22.401], [5.287, 4.324, 23.932], [7.614, 9.625, 19.805], [3.86, 0.826, 22.4], [2.479, 7.821, 23.871], [6.438, 6.073, 23.504], [4.975, 2.577, 22.111], [7.751, 2.56, 19.671], [4.967, 6.076, 22.118], [2.281, 9.728, 19.759], [2.448, 9.572, 21.916], [2.158, 5.938, 19.718], [4.979, 4.435, 18.576], [1.72, 1.72, 14.297], [1.19, 9.569, 23.496], [8.457, 7.818, 20.23], [7.7, 9.572, 21.916], [2.533, 2.644, 19.818], [0.036, 4.32, 23.93], [9.111, 0.82, 22.398], [6.441, 9.573, 23.498], [3.29, 7.857, 20.147], [6.432, 2.309, 17.988], [1.187, 6.068, 23.5], [3.926, 2.583, 18.324], [7.578, 1.677, 16.436], [5.73, 1.486, 10.164], [8.308, 10.115, 17.945], [5.796, 9.233, 19.198], [3.516, 9.67, 18.167], [9.805, 7.058, 14.155], [9.456, 2.288, 15.175], [6.54, 9.293, 15.546], [8.431, 3.736, 13.716], [0.615, 5.165, 14.166], [10.218, 4.635, 18.058], [1.794, 0.085, 12.761], [6.698, 3.64, 10.877], [0.506, 9.262, 19.119], [7.909, 8.085, 15.412], [0.654, 2.019, 15.689], [2.605, 8.65, 12.997], [5.69, 4.878, 16.763], [4.999, 4.042, 14.819], [5.366, 8.833, 14.182], [7.659, 0.097, 14.998]]}, "run_times": ["melt and quench of 2 cells with the learned potential PET-MAD, 64 runs (164 atoms): 2,000 to 4,723 s each on 4 vCPUs (AMD EPYC, Intel Xeon).", "r²SCAN relaxation, 128 runs (164 atoms): 108 to 701 s each on 16 vCPUs (AMD EPYC, Intel Xeon).", "HSE06 single point, 4 runs (164 atoms): 412 to 460 s each on 16 vCPUs (AMD EPYC)."]}